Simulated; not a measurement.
{"formula": "BaIrSn2", "space_group": "Cmcm", "property": "orbital make-up of the electronic states", "method": {"name": "r²SCAN, with Löwdin's projections of the states", "program": "our DFT code", "known_error": "In our tests on 61 crystals, our DFT code and VASP agreed within 0.05 eV on a centre and 1 point on a share nine times in ten, but another choice of orbitals often changes a share by 10 to 60% of itself, and typically moves a centre by 0.1 eV, or by 0.3 for an early metal's d and 0.7 for a metal's p."}, "notes": ["Our DFT code projects the states on free atoms' orbitals, made orthogonal by Löwdin's method, and our own script averages over energy, so counts and shares are approximate.", "A shell's centre is the mean energy of the middle 80% of its filled states, over all its element's atoms, and its marks are the means around their 10% and 90% points. Its count includes its share of the bonds, so a formally empty shell has one too.", "Energies are from the Fermi level, and states are counted down to −12 eV, or −17 for Ba 5p, Sn 5s and Sn 5p. A shell may have gaps between its marks, so its centre is a mean and needn't be a level. Weight in a distant band can pull a mark far out, and the centre too.", "Densities of states are of both spins, and are converged to about 5%, except beside narrow peaks and in dips. Those at the Fermi level are averaged over about 0.1 eV, so beside a steep edge they take in its tail.", "The rest of the states lies in shells that aren't named, such as most elements' outer s, or in no orbital, as between the atoms. Most metals' empty p shells aren't projected on, so their neighbours' counts and shares take in part of that weight.", "The empty d shell of Ba is projected on for the shares, and not for the counts.", "The d shell of Ba is wide enough to take in part of the neighbours' states, so its weight at the Fermi level can be too high.", "These states are calculated without spin–orbit coupling, which would split Ba 5p, Ir 5d and Sn 5p."], "structure": {"cell": {"a": 4.391, "b": 12.666, "c": 7.71}, "sites": [["Ba", "4c", 0, 0.0528, 0.25], ["Ir", "4c", 0, 0.7823, 0.25], ["Sn", "8f", 0, 0.3328, 0.0516]], "relaxed_in": "r²SCAN", "starting_structure": "a calculated one from the Alexandria database"}, "values": {"filled_shells": {"Ba 5p": {"electrons_per_atom": 6.0, "centre_eV": -13.83, "lower_mark_eV": -14.1, "upper_mark_eV": -13.3}, "Ir 5d": {"electrons_per_atom": 8.3, "centre_eV": -2.39, "lower_mark_eV": -4.4, "upper_mark_eV": -1.0}, "Sn 5s": {"electrons_per_atom": 1.5, "centre_eV": -7.39, "lower_mark_eV": -9.7, "upper_mark_eV": -2.7}, "Sn 5p": {"electrons_per_atom": 2.9, "centre_eV": -2.9, "lower_mark_eV": -7.1, "upper_mark_eV": -0.6}}, "states_at_the_fermi_level_per_eV_per_atom": 0.43, "mean_states_per_eV_per_atom_in_ranges_from_the_fermi_level": {"−1.5 to 0 eV": 0.66, "−0.3 to 0 eV": 0.47, "0 to 0.3 eV": 0.43, "0 to 1.5 eV": 0.36}, "shares_at_the_fermi_level_percent": {"Sn 5p": 39, "Ir 5d": 28, "Ba 5d": 21, "Sn 5s": 5, "the rest": 7}, "states_at_the_fermi_level_per_eV_per_atom_of_its_element": {"Ba 5d": 0.36, "Ir 5d": 0.49, "Sn 5s": 0.043, "Sn 5p": 0.34}}, "ground_state": {"method": "r²SCAN", "program": "our DFT code", "energy_above_hull_meV_per_atom": 0, "magnetic_order": "none"}, "notes_on_the_results": {"notes": ["Within 1.5 eV of the Fermi level the density of states, per eV and atom and averaged over about 0.1 eV, is highest (1.00) at −1.45 eV. Within 1.5 eV of the Fermi level it is lowest (0.28) at +0.90 eV."]}, "run_times": {"this_property": ["Our DFT code, r²SCAN single point with density of states, 2 runs (8 atoms, 405 k-points, 2,304-point k-mesh for the density of states): 33 to 35 s each on 16 vCPUs (AMD EPYC).", "Of these, the runs added for the analysis of the shells (methods run: r²SCAN) used 9.3 vCPU-minutes.", "Of these, the runs added for the analysis of the Fermi level (methods run: r²SCAN) used 8.8 vCPU-minutes.", "A calculation may also rest on runs that weren't added for it."]}}